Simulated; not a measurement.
{"formula": "LiSrBO3", "space_group": "P2_1/c", "property": "relaxed structure and ground state", "method": {"name": "r²SCAN", "program": "dft", "in_general": "The crystal is relaxed with density functional theory in a plane-wave PAW code, using r²SCAN, a meta-GGA functional, with spin. DFT starts from a learned potential's guess (PET-MAD or PET-OMat) where that lies near the starting structure, and from the starting structure too where the guess goes far. A few collinear magnetic orders are tried wherever a moment survives, and the relaxation keeps the starting symmetry unless such an order lowers it. All this is at 0 K, for perfectly ordered crystals, without zero-point energy, spin–orbit coupling, a Hubbard U or long-range dispersion forces."}, "values": {"volume_Å3_per_atom": 11.7, "density_g_per_cm3": 3.63, "formation_energy_eV_per_atom": -2.854, "cohesive_energy_eV_per_atom": 5.87, "band_gap_eV": 5.16, "least_direct_gap_eV": 5.41, "magnetic_order": "none"}, "structure": {"cell": {"a": 6.478, "b": 6.699, "c": 7.682, "beta": 122.64}, "sites": [["Li", "4e", 0.0915, 0.0918, 0.1937], ["Sr", "4e", 0.3347, 0.6238, 0.135], ["B", "4e", 0.2359, 0.135, 0.9256], ["O", "4e", 0.0582, 0.1123, 0.7168], ["O", "4e", 0.2574, 0.5098, 0.5621], ["O", "4e", 0.3851, 0.1997, 0.4924]], "relaxed_in": "r²SCAN", "starting_structure": "a measured one from the Crystallography Open Database", "before_relaxation": {"space_group": "P2_1/c", "cell": {"a": 6.48, "b": 6.68, "c": 7.702, "beta": 123.11}, "sites": [["Li", "4e", 0.0928, 0.0914, 0.193], ["Sr", "4e", 0.3344, 0.6238, 0.1324], ["B", "4e", 0.2384, 0.1326, 0.927], ["O", "4e", 0.0618, 0.1105, 0.7178], ["O", "4e", 0.2596, 0.5103, 0.5633], ["O", "4e", 0.3867, 0.2007, 0.494]]}}, "measured": ["Measured at an unlisted temperature: a = 6.480 Å, b = 6.680 Å, c = 7.702 Å and β = 123.11° (Cheng et al., Chemistry of Materials 13, 1841, 2001; COD 4001744). The relaxed volume is 0.5% larger. In the measured cell, the relaxed fractional coordinates put every atom within 0.03 Å of its measured place."], "notes_on_the_results": {"notes": ["Relaxed LiSrBO₃: space group P2_1/c, 24 atoms in the primitive cell, 11.70 Å³ per atom, 3.63 g/cm³", "Neighbours: Li has 5 O at 1.95 to 2.17 Å. Sr has 7 O at 2.51 to 2.71 Å. B has 3 O (1 at 1.37, 1 at 1.38 and 1 at 1.39 Å). O1 has 1 B at 1.39 Å, 2 Li at 2.00 and 2.01 Å and 2 Sr at 2.52 and 2.71 Å. O2 has 1 B at 1.38 Å, 2 Li at 1.95 and 2.12 Å and 2 Sr at 2.51 and 2.56 Å. O3 has 1 B at 1.37 Å, 1 Li at 2.17 Å and 3 Sr (1 at 2.53, 1 at 2.54 and 1 at 2.70 Å). The shortest Li–B distance is 2.36 Å, Li–Li 2.82 Å, Sr–B 3.00 Å, Li–Sr 3.18 Å and Sr–Sr 3.85 Å.", "Formation energy: −2.854 eV per atom, from bcc Li (space group Im-3m), fcc Sr (space group Fm-3m, ferromagnetic in r²SCAN, unlike the real metal; the moments lower it by about 8 meV per atom), α-rhombohedral B (space group R-3m) and O₂ molecules.", "Magnetism: no moments survive from a start with parallel spins.", "Band gap (r²SCAN): 5.16 eV, indirect, from the zone-boundary point k = (0.5, 0, 0) to Γ. The least direct gap is 5.41 eV, at a point near k = (0.02, 0, 0.06). Here k is in the reciprocal axes of the conventional cell."]}, "run_times": {"this_calculation": ["The learned potential PET-MAD, first guess at the structure, which DFT may not use (24 atoms): 10 s on 4 vCPUs (Intel Xeon).", "r²SCAN single point (24 atoms, 36 k-points, spin-polarised): 12 s on 4 vCPUs (AMD EPYC).", "r²SCAN single point (24 atoms, 150 k-points): 7 s on 16 vCPUs (AMD EPYC).", "r²SCAN relaxation (24 atoms, 36 k-points, 6 steps): 6 s on 16 vCPUs (AMD EPYC).", "r²SCAN single point with band energies (24 atoms, 36 k-points, bands at 89 k-points): 12 s on 16 vCPUs (Intel Xeon).", "r²SCAN single point with band energies, 2 runs (24 atoms, 36 k-points): 7 s (bands at 10 k-points) and 8 s (bands at 11 k-points) on 4 vCPUs (AMD EPYC).", "Together these used 9.1 vCPU-minutes."]}}